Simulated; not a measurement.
{"formula": "SrIrSn", "space_group": "C2/m", "property": "optical response and colour of a metal", "method": {"name": "r²SCAN", "program": "dft", "known_error": "In our tests on 21 metals, its reflectance near 633 nm missed the measured one by 4 percentage points in the median, but by 19 to 28 in copper, TiN and AuAl₂, and in an earlier test by 38 in VN."}, "notes": ["The spectrum is that of independent particles, without local fields or spin–orbit coupling. The free electrons' damping isn't calculated, but taken as 0.1 eV. The transitions between bands are smeared by 0.1 eV, and their lifetimes, which would smooth peaks and dips, are left out.", "A reflectance is a flat surface's at normal incidence, and the colour is that of its mirror reflection in daylight. They and ε are means over polarisations. The film is free-standing and has that mean ε, and the sunlight is AM1.5G. The sphere is far smaller than the wavelength, and a value for a range is a mean over photon energy.", "The lowest plasmon is taken as the first energy at which ε₁ rises through zero with an ε₂ under 2, or under 5 if that zero is sharp. The strongest peak of energy loss can lie far higher. Over 8 eV ε₁ often grazes zero, so the plasmon can be many eV wide, and another zero could have counted. Its energy hasn't been tested against measurement."], "values": {"unscreened_plasma_energy_of_free_electrons_eV": 2.89, "least_unscreened_plasma_energy_over_polarisations_eV": 1.2, "polarisation_of_plasmon_and_onset": "in the direction in which the crystal conducts best", "lowest_plasmon_eV": 12.25, "interband_onset_eV": null, "reflectance_percent": {"450 nm": 42, "550 nm": 48, "633 nm": 51, "650 nm": 50}, "permittivity_at_633_nm": {"ε1": 1.9, "ε2": 18}, "interband_ε2": {"0.5 eV": 27, "0.75 eV": 25, "1 eV": 26, "1.25 eV": 18, "1.5 eV": 17, "2 eV": 17, "3 eV": 9.0, "5 eV": 6.8}, "colour_CIELAB": {"L*": 75, "a*": 0, "b*": 7, "C*": 7}, "sunlight_absorbed_by_an_opaque_piece_percent": 50, "daylight_through_a_10_nm_film_percent": 32, "width_of_hyperbolic_range_eV": 0.09, "absorption_of_a_small_sphere_in_water_um2_per_um3": {"400 to 700 nm": 19, "700 to 1350 nm": 5.9}, "mean_interband_ε2_from_800_to_2500_nm": 22}, "structure": {"cell": {"a": 12.333, "b": 4.546, "c": 5.759, "beta": 100.92}, "sites": [["Sr", "4i", 0.1222, 0, 0.3323], ["Ir", "4i", 0.2059, 0, 0.8889], ["Sn", "4i", 0.405, 0, 0.174]], "relaxed_in": "r²SCAN", "starting_structure": "a calculated one from the Alexandria database"}, "ground_state": {"method": "r²SCAN", "program": "dft", "energy_above_hull_meV_per_atom": 40, "magnetic_order": "none"}, "notes_on_the_results": {"notes": ["The free electrons' plasma energy is 2.89 eV (4.5 along b, 2.0 nearly perpendicular to the bc plane and 1.2 at 4° from c). The plasmon is given for light polarised in the direction in which the crystal conducts best. That polarisation's ε₁ first rises through zero at 4.38 eV, but with an ε₂ of 4.8 that is too damped to count as a plasmon. With such a loss a zero counts only if its width is under a fifth of its energy, and this one's width is more than that energy. The lowest zero that is sharp, or has little loss, is the plasmon at 12.25 eV.", "For light polarised in the direction in which the crystal conducts best, the ε₂ of the transitions between bands is already over 1 at 0.3 eV, the lowest energy that is looked at, so no onset is given. A clear window, in which it stays under 1 just above the plasmon, is looked for only where the plasmon lies under 5 eV.", "At 633 nm, by axis, ε is −5.8 + 18i along b, 3.0 + 15i along a and 8.3 + 20i perpendicular to the ab plane. Depending on the polarisation, the reflectance runs from 42 to 59%, a contrast of 17 points.", "The absorption of a small sphere of it in water has no strong, clear peak between 0.5 and 5 eV, but rises to 64 μm² per μm³ by 5 eV. The sphere's plasmon needs ε₁ near −3.5 and a small ε₂.", "From 0.45 eV to 0.54 eV the crystal is hyperbolic: ε₁ is negative for one polarisation and positive for another, and in both larger in size than ε₂. The loss matters least at 0.50 eV, where ε is −51 + 43i along b and 14 + 12i at 4° from c. Its lower end is set by the positive ε₁, and just beyond it ε is 14 + 14i along c. Its upper end is set by the negative ε₁, and just beyond it ε is −37 + 38i along b."]}, "run_times": {"this_property": ["r²SCAN single point with independent-particle optics (6 atoms, 420 k-points, 210-point k-mesh for the optics, 106 bands, k·p interpolation between the k-points): 92 s on 4 vCPUs (AMD EPYC)."]}}